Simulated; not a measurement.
{"material": "Pnnm PtGe₂(010) on Fm-3m ScS(100)", "family": "joints between two conductors", "design": {"substrate": "ScS", "film": "PtGe2", "fit": 1}, "method": "One abrupt interface between two stoichiometric slabs in vacuum, at 0 K, with the film strained to the substrate. Indices are on the axes of each space group's standard setting. Each crystal was relaxed beforehand in r²SCAN+rVV10 in VASP. The learned potential PET-MAD ranked its faces and endings, and with D3 chose the arrangement, and but for magnetic metals and some other magnets set the film's thinning and inner displacements and each slab's far face, which DFT holds as they are. r²SCAN+rVV10 in our DFT code (PAW, 480 eV, dipole correction) relaxed up to 6 Å on each side of the interface, and the same atoms of each slab alone, for up to three pairs of endings. The values are those of the pair with the highest work of separation less the cost of its two cuts, which is the potential's less what the bare slabs gain in DFT.", "check_against_measurements": {"summary": "The works were compared with published values for 30 pairs. The 6 pairs of solid elements, whose values rest on estimated surface energies, were 0.27 J/m² off (root mean square), but the 24 of a metal on a carbide, nitride or boride, mostly measured as liquid drops and then raised by 28% (the median by which the solid metals' calculated surface energies exceed their liquids' measured surface tensions), were 1.3 J/m² too high on average, and their differences hardly beat predicting none (1.15 against 1.26 J/m²). The work functions of 41 faces, nearly all of elements, were 0.31 eV off, and 0.11 eV too low on average. Works between other compounds, and the distance, are unchecked. About a fifth of the library was added after this comparison: most of its magnets, ordered alloys and semimetals, every crystal of over 24 atoms, and those with Pr, Nd or a noble gas.", "properties": {"work of separation": {"bar": "missed, with an error in a change of 1.18 J/m², against a bar of 0.45 and 1.44 for predicting no change", "least_change_taken_as_resolved": "1.45 J/m²"}, "contact potential": {"bar": "missed, with an error in a change of 0.41 eV, against a bar of 0.30 and 0.82 for predicting no change", "least_change_taken_as_resolved": "0.45 eV"}}}, "warnings": ["Nothing tests how far the two crystals would react in time, or whether this interface could be grown. Other faces, endings or oxygen contents can give very different values."], "caution": "Some of these results are doubtful; see the notes after them.", "substrate": {"formula": "ScS", "space_group": "Fm-3m", "lattice_lengths_A": [5.205, 5.205, 5.205], "face": "(100)", "cells_in_the_ending": 1, "outer_planes_before_relaxing": "ScS, ScS at 2.6 Å", "on_the_relaxed_bare_face": "each element's outermost atom lies at a depth of 0.0 Å for S and 0.3 Å for Sc", "bare_work_function_eV": 2.7}, "film": {"formula": "PtGe2", "space_group": "Pnnm", "lattice_lengths_A": [5.759, 6.216, 2.939], "face": "(010)", "cells_in_the_ending": 1, "outer_planes_before_relaxing": "Ge, Pt at 0.8 Å, Ge at 1.6 Å", "on_the_relaxed_bare_face": "each element's outermost atom lies at a depth of 0.0 Å for Ge and 0.8 Å for Pt", "note": "The lattice lengths are the unstrained crystal's, and the bare levels the strained film's.", "bare_work_function_eV": 4.73}, "fit": "4 cells of PtGe₂(010) on 5 of ScS(100), with [10-2] along [01-3], in 67.7 Å² and 98 atoms; the film is strained by +1.1% and −1.0% in the plane and +0.0% along its normal", "values": {"work_of_separation_J_per_m2": 1.42, "shortest_distance_across_A": 2.71, "contact_potential_eV": 2.03}, "standard_errors": {}, "definitions": {"work_of_separation_J_per_m2": "The energy to part the interface into two relaxed slabs, with the film still strained.", "shortest_distance_across_A": "The shortest distance between an atom of the substrate and one of the film.", "contact_potential_eV": "The film's work function less the substrate's, on the bare faces that join."}, "search": ["the learned potential PET-MAD, with D3's dispersion, relaxed 32 placings, and has a work of separation of 1.52 J/m² for this one", "ScS ends, before relaxing and in one cell of its face, in ScS, ScS at 2.6 Å", "PtGe₂ ends, before relaxing and in one cell of its face, in Ge, Pt at 0.8 Å, Ge at 1.6 Å"], "other_endings": [], "bonding": "shortest distance across 2.71 Å (Ge–Sc, the film's atom first); contacts within 1.17 times their covalent radii and 0.7 Å of both atoms' shortest: Ge–Sc 13.3 per nm² at 2.71–3.31 Å, Pt–Sc 7.4 per nm² at 2.78–3.28 Å", "structure": {"cell_A": [[3.68, 7.361, 0.0], [-7.361, 3.68, 0.0], [0.0, 0.0, 38.4]], "symbols": "Sc S Sc S Sc S Sc S Sc S Sc S Sc S Sc S Sc S Sc S Sc S Sc S Sc S Sc S Sc S Sc S Sc S Sc S Sc S Sc S Sc S Sc S Sc S Sc S Sc S Ge Pt Ge Ge Pt Ge Ge Pt Ge Ge Pt Ge Ge Pt Ge Ge Pt Ge Ge Pt Ge Ge Pt Ge Ge Pt Ge Ge Pt Ge Ge Pt Ge Ge Pt Ge Ge Pt Ge Ge Pt Ge Ge Pt Ge Ge Pt Ge", "substrate_atoms": 50, "positions_from_the_learned_potential_A": [[-3.68, 3.68, 7.51], [-1.84, 5.52, 7.2], [-1.84, 5.52, 9.89], [-3.68, 3.68, 9.97], [-3.68, 3.68, 12.51], [-1.84, 5.52, 12.51], [-1.8, 5.53, 15.11], [-3.68, 3.71, 15.18], [-3.61, 3.8, 18.1], [-1.67, 5.55, 17.66], [-3.68, 7.36, 7.51], [-1.84, 9.2, 7.2], [-1.84, 9.2, 9.89], [-3.68, 7.36, 9.97], [-3.68, 7.36, 12.51], [-1.84, 9.2, 12.51], [-1.81, 9.2, 15.11], [-3.68, 7.36, 15.18], [-3.72, 7.38, 17.93], [-1.74, 9.18, 17.7], [-3.68, 11.04, 7.51], [-5.52, 5.52, 7.2], [-5.52, 5.52, 9.89], [-3.68, 11.04, 9.97], [0.0, 0.0, 12.51], [-5.52, 5.52, 12.51], [-5.55, 5.53, 15.11], [-3.69, 11.02, 15.18], [-3.72, 10.93, 17.95], [-5.62, 5.53, 17.69], [-0.0, 3.68, 7.51], [1.84, 5.52, 7.2], [1.84, 5.52, 9.89], [-0.0, 3.68, 9.97], [0.0, 3.68, 12.51], [1.84, 5.52, 12.51], [1.81, 5.51, 15.06], [-0.01, 3.67, 15.1], [0.02, 3.7, 18.8], [1.7, 5.49, 17.57], [-0.0, 7.36, 7.51], [-1.84, 1.84, 7.2], [-1.84, 1.84, 9.89], [-0.0, 7.36, 9.97], [0.0, 7.36, 12.51], [-1.84, 1.84, 12.51], [-1.84, 1.85, 15.08], [0.01, 7.37, 15.11], [0.12, 7.39, 18.55], [-1.83, 1.87, 17.57], [-0.93, 8.4, 31.2], [-2.25, 6.43, 30.32], [-4.57, 7.19, 29.65], [-1.36, 6.73, 28.05], [-5.49, 6.88, 27.3], [-3.22, 6.11, 26.49], [-0.91, 8.4, 24.99], [-2.29, 6.42, 24.18], [-4.59, 7.19, 23.38], [-1.44, 6.73, 21.8], [-5.59, 6.96, 21.06], [-3.33, 6.09, 20.31], [-0.01, 5.64, 31.2], [-1.33, 3.67, 30.32], [-3.64, 4.43, 29.65], [-0.44, 3.96, 28.05], [-4.57, 4.12, 27.3], [-2.3, 3.35, 26.49], [0.02, 5.67, 24.98], [-1.36, 3.66, 24.22], [-3.68, 4.42, 23.42], [-0.45, 3.99, 21.93], [-4.55, 4.05, 21.11], [-2.27, 3.3, 20.4], [0.91, 2.88, 31.2], [-0.41, 0.91, 30.32], [-2.72, 1.67, 29.65], [0.48, 1.2, 28.05], [0.03, 8.72, 27.3], [2.3, 7.95, 26.49], [0.95, 2.89, 24.98], [-0.43, 0.91, 24.2], [-2.74, 1.65, 23.43], [0.56, 1.2, 21.87], [0.07, 8.67, 21.07], [2.4, 7.85, 20.35], [-5.53, 3.8, 31.2], [-3.17, 9.19, 30.32], [1.88, 6.27, 29.65], [-2.28, 9.49, 28.05], [0.95, 5.96, 27.3], [-4.14, 8.87, 26.49], [-5.51, 3.8, 25.0], [-3.19, 9.18, 24.2], [1.86, 6.27, 23.38], [-2.25, 9.44, 21.86], [0.84, 5.95, 21.08], [-4.1, 8.9, 20.29]], "relaxed_positions_A": [[-3.68, 3.68, 7.51], [-1.84, 5.52, 7.2], [-1.84, 5.52, 9.89], [-3.68, 3.68, 9.97], [-3.68, 3.68, 12.51], [-1.84, 5.52, 12.51], [-1.81, 5.54, 15.16], [-3.67, 3.71, 15.19], [-3.58, 3.8, 18.08], [-1.65, 5.57, 17.66], [-3.68, 7.36, 7.51], [-1.84, 9.2, 7.2], [-1.84, 9.2, 9.89], [-3.68, 7.36, 9.97], [-3.68, 7.36, 12.51], [-1.84, 9.2, 12.51], [-1.82, 9.2, 15.18], [-3.66, 7.36, 15.17], [-3.68, 7.36, 17.91], [-1.75, 9.2, 17.74], [-3.68, 11.04, 7.51], [-5.52, 5.52, 7.2], [-5.52, 5.52, 9.89], [-3.68, 11.04, 9.97], [0.0, 0.0, 12.51], [-5.52, 5.52, 12.51], [-5.53, 5.53, 15.18], [-3.67, 11.03, 15.16], [-3.76, 10.98, 17.85], [-5.61, 5.54, 17.74], [-0.0, 3.68, 7.51], [1.84, 5.52, 7.2], [1.84, 5.52, 9.89], [-0.0, 3.68, 9.97], [0.0, 3.68, 12.51], [1.84, 5.52, 12.51], [1.85, 5.5, 15.11], [0.0, 3.68, 15.09], [0.06, 3.82, 18.92], [1.73, 5.49, 17.59], [-0.0, 7.36, 7.51], [-1.84, 1.84, 7.2], [-1.84, 1.84, 9.89], [-0.0, 7.36, 9.97], [0.0, 7.36, 12.51], [-1.84, 1.84, 12.51], [-1.82, 1.85, 15.13], [0.02, 7.38, 15.1], [0.15, 7.4, 18.6], [-1.81, 1.89, 17.61], [-0.97, 8.41, 31.21], [-2.29, 6.44, 30.33], [-4.61, 7.2, 29.66], [-1.41, 6.73, 28.06], [-5.54, 6.89, 27.31], [-3.26, 6.12, 26.5], [-0.94, 8.41, 24.98], [-2.32, 6.43, 24.19], [-4.6, 7.2, 23.42], [-1.46, 6.72, 21.8], [-5.6, 6.9, 21.14], [-3.37, 6.05, 20.35], [-0.05, 5.65, 31.21], [-1.37, 3.68, 30.33], [-3.69, 4.44, 29.66], [-0.49, 3.97, 28.06], [-4.62, 4.13, 27.31], [-2.34, 3.36, 26.5], [-0.01, 5.68, 24.99], [-1.37, 3.66, 24.25], [-3.67, 4.41, 23.48], [-0.48, 3.95, 21.94], [-4.57, 3.99, 21.21], [-2.32, 3.31, 20.42], [0.87, 2.89, 31.21], [-0.45, 0.92, 30.33], [-2.77, 1.68, 29.66], [0.43, 1.21, 28.06], [-0.02, 8.73, 27.31], [2.26, 7.96, 26.5], [0.92, 2.9, 24.98], [-0.46, 0.91, 24.21], [-2.75, 1.65, 23.46], [0.5, 1.17, 21.88], [0.09, 8.67, 21.07], [2.42, 7.69, 20.36], [-5.57, 3.81, 31.21], [-3.21, 9.2, 30.33], [1.83, 6.28, 29.66], [-2.33, 9.5, 28.06], [0.9, 5.97, 27.31], [-4.18, 8.88, 26.5], [-5.55, 3.81, 24.99], [-3.22, 9.19, 24.21], [1.83, 6.26, 23.41], [-2.29, 9.4, 21.87], [0.79, 5.93, 21.1], [-4.15, 8.79, 20.3]], "largest_force_eV_per_A": 0.068}, "notes_on_the_results": {"warnings": ["The joined cell has rearranged, moving an atom of Sc in ScS by 1.2 Å, and another search could end elsewhere."]}, "run_times": ["structure search with the learned potential PET-MAD and D3 (98 atoms): 173 s on 16 vCPUs (AMD EPYC).", "r²SCAN+rVV10 relaxation of a slab in our DFT code, 3 runs (48 to 98 atoms): 24 to 107 s each on 16 vCPUs (AMD EPYC, Intel Xeon).", "r²SCAN+rVV10 single point of a slab in our DFT code, 3 runs (48 to 98 atoms): 19 to 159 s each on 16 vCPUs (AMD EPYC, Intel Xeon)."]}